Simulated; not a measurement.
{"formula": "C28H34CdN6O10", "space_group": "P-1", "property": "relaxed structure and formation energy", "method": {"name": "r²SCAN+rVV10", "program": "dft", "known_error": "On molecular and organic crystals with hydrogen in our tests, none with a Hubbard U, it put 14 formation energies 0.1 eV per atom below their measured enthalpies, and made volumes 5% too small, on average. Its competing phases and elements may have used any of our builds. Put on one zero, their energies agreed within 0.13 meV per atom in nine of ten, but about one magnetic run in fifty ended in another state."}, "notes": ["The hull is built from a list of measured and predicted phases of these elements, in the same method. Most of those were relaxed by a learned potential and then loosely by DFT, which in a few left the potential's cell as it was.", "The formation energy leaves out zero-point energy, which matters with so much hydrogen, and in our tests those of compounds rich in N–H bonds lay 0.06 to 0.19 eV per atom below their measured enthalpies.", "An organic compound can lie far above the hull and still keep, since its bonds change only over high barriers.", "The groups are judged by their atoms' distances, and leave out bonds to metals.", "A label such as N1 counts that element's sites, in the structure's order.", "The formation energy is relative to N₂ molecules, H₂ molecules, hcp Cd, graphite and O₂ molecules.", "Our list of phases has no other structure of this formula, so none was compared.", "The gap in r²SCAN+rVV10 is typically 20 to 30% too narrow, by our tests."], "structure": {"cell": {"a": 5.626, "b": 9.519, "c": 13.87, "alpha": 75.02, "beta": 89.6, "gamma": 84.14}, "sites": [["N", "2i", 0.109, 0.8123, 0.139], ["N", "2i", 0.2655, 0.4383, 0.3729], ["N", "2i", 0.3643, 0.9763, 0.3919], ["H", "2i", 0.0165, 0.7648, 0.7266], ["H", "2i", 0.0713, 0.0776, 0.683], ["H", "2i", 0.0779, 0.3073, 0.5445], ["H", "2i", 0.1257, 0.4908, 0.7332], ["H", "2i", 0.13, 0.1261, 0.3617], ["H", "2i", 0.1438, 0.3632, 0.3752], ["H", "2i", 0.2111, 0.2696, 0.874], ["H", "2i", 0.2084, 0.4587, 0.1232], ["H", "2i", 0.197, 0.8381, 0.5068], ["H", "2i", 0.2268, 0.8605, 0.8835], ["H", "2i", 0.2849, 0.4813, 0.94], ["H", "2i", 0.4357, 0.8772, 0.1667], ["H", "2i", 0.4362, 0.9019, 0.7179], ["H", "2i", 0.4685, 0.8926, 0.9298], ["H", "2i", 0.4562, 0.3261, 0.1536], ["H", "2i", 0.4611, 0.647, 0.0263], ["H", "2i", 0.4503, 0.3376, 0.692], ["Cd", "1a", 0, 0, 0], ["C", "2i", 0.0037, 0.5879, 0.2458], ["C", "2i", 0.0445, 0.289, 0.8317], ["C", "2i", 0.154, 0.2548, 0.0955], ["C", "2i", 0.223, 0.5653, 0.2978], ["C", "2i", 0.2292, 0.1005, 0.6389], ["C", "2i", 0.233, 0.2267, 0.5621], ["C", "2i", 0.3158, 0.7928, 0.1904], ["C", "2i", 0.3136, 0.3733, 0.0973], ["C", "2i", 0.3598, 0.8536, 0.4647], ["C", "2i", 0.3805, 0.6729, 0.2697], ["C", "2i", 0.426, 0.4384, 0.9972], ["C", "2i", 0.4339, 0.0023, 0.6588], ["C", "2i", 0.4435, 0.2509, 0.5096], ["C", "2i", 0.469, 0.3873, 0.4303], ["O", "2i", 0.0131, 0.2143, 0.3451], ["O", "2i", 0.044, 0.7439, 0.8619], ["O", "2i", 0.2311, 0.1589, 0.0504], ["O", "2i", 0.3087, 0.9369, 0.9031], ["O", "2i", 0.3452, 0.5542, 0.58]], "relaxed_in": "r²SCAN+rVV10", "before_relaxation": {"source": "a measured one from the Crystallography Open Database", "space_group": "P-1", "cell": {"a": 5.699, "b": 9.588, "c": 14.172, "alpha": 74.21, "beta": 89.71, "gamma": 84.88}, "sites": [["N", "2i", 0.1073, 0.8116, 0.1369], ["N", "2i", 0.2614, 0.4418, 0.3717], ["N", "2i", 0.3676, 0.9686, 0.3944], ["H", "2i", 0.012, 0.771, 0.7167], ["H", "2i", 0.099, 0.087, 0.6768], ["H", "2i", 0.1012, 0.2998, 0.5465], ["H", "2i", 0.1062, 0.482, 0.7377], ["H", "2i", 0.108, 0.136, 0.3612], ["H", "2i", 0.16, 0.38, 0.3747], ["H", "2i", 0.187, 0.2801, 0.8672], ["H", "2i", 0.2282, 0.4429, 0.1194], ["H", "2i", 0.2292, 0.8286, 0.5048], ["H", "2i", 0.236, 0.875, 0.8896], ["H", "2i", 0.2943, 0.482, 0.9485], ["H", "2i", 0.4164, 0.8664, 0.1688], ["H", "2i", 0.4315, 0.9251, 0.709], ["H", "2i", 0.437, 0.901, 0.9287], ["H", "2i", 0.4502, 0.3241, 0.1428], ["H", "2i", 0.4796, 0.6343, 0.0267], ["H", "2i", 0.4816, 0.3318, 0.6995], ["Cd", "1a", 0, 0, 0], ["C", "2i", 0.006, 0.5876, 0.2439], ["C", "2i", 0.0406, 0.2916, 0.833], ["C", "2i", 0.1605, 0.2496, 0.0932], ["C", "2i", 0.2198, 0.5674, 0.2952], ["C", "2i", 0.2349, 0.1066, 0.638], ["C", "2i", 0.2365, 0.2318, 0.5617], ["C", "2i", 0.3097, 0.7935, 0.1879], ["C", "2i", 0.3194, 0.3672, 0.0952], ["C", "2i", 0.3681, 0.846, 0.4678], ["C", "2i", 0.3727, 0.6755, 0.2665], ["C", "2i", 0.4239, 0.4401, 0.9969], ["C", "2i", 0.4344, 0.0112, 0.6565], ["C", "2i", 0.44, 0.2561, 0.5077], ["C", "2i", 0.4632, 0.3922, 0.4271], ["O", "2i", 0.0164, 0.2112, 0.343], ["O", "2i", 0.0317, 0.7515, 0.864], ["O", "2i", 0.2326, 0.1572, 0.048], ["O", "2i", 0.3048, 0.9383, 0.9075], ["O", "2i", 0.3539, 0.5491, 0.5853]]}}, "values": {"formation_energy_eV_per_atom": -0.356, "energy_above_hull_meV_per_atom": 151, "cohesive_energy_eV_per_atom": 4.84, "band_gap_eV": 3.54, "gap_is_direct": false, "least_direct_gap_eV": 3.55, "density_g_per_cm3": 1.69, "volume_Å3_per_atom": 9.03, "magnetic_order": "none", "covalent_groups_of_non_metals_per_formula_unit": {"C11H9N3O": 2, "H2O": 4, "C6H8O4": 1}, "dimensions_of_bonding": 1, "is_polar": false, "nearest_neighbours_Å": {"H–O": 0.98, "N–H": 1.03, "H–C": 1.08, "C–O": 1.22, "N–C": 1.33, "C–C": 1.38, "N–Cd": 2.3}, "neighbours": {"N1": "2 C at 1.34 Å (118° apart) and 1 Cd at 2.30 Å", "N2": "1 H at 1.03 Å and 2 C at 1.37 and 1.38 Å (C–N–C 128°)", "N3": "2 C at 1.33 and 1.34 Å (118° apart)", "H1": "1 O at 0.98 Å, facing 1 O at 1.84 Å (O–H···O 173°)", "H2, H3, H4, H7, H8, H9, H11, H12, H13, H15, H16 and H17": "1 C at 1.08 to 1.10 Å", "H5": "1 O at 0.99 Å, facing 1 N at 1.81 Å (O–H···N 175°)", "H6": "1 N at 1.03 Å, facing 1 O at 1.80 Å (N–H···O 158°)", "H10 and H14": "1 O at 0.98 to 0.99 Å, facing 1 O at 1.67 to 1.71 Å (O–H···O 166 to 169°)", "Cd": "2 N at 2.30 Å and 4 O (2 at 2.31 and 2 at 2.33 Å) [CdN₂O₄ octahedron, angles 85 to 95°]", "C1, C5, C6 and C10": "1 H at 1.08 to 1.09 Å and 2 C at 1.38 to 1.40 Å (C–C–C 119°)", "C2, C7, C9 and C12": "1 H at 1.08 to 1.09 Å, 1 N at 1.33 to 1.34 Å and 1 C at 1.38 to 1.39 Å (N–C–C 123 to 124°)", "C3": "2 O at 1.26 and 1.27 Å (124° apart) and 1 C at 1.52 Å", "C4": "1 N at 1.38 Å and 2 C at 1.40 Å", "C8 and C11": "2 H at 1.09 to 1.10 Å (107° apart) and 2 C at 1.52 to 1.53 Å (C–C–C 112 to 114°)", "C13": "3 C (2 at 1.39 and 1 at 1.49 Å)", "C14": "1 O at 1.22 Å, 1 N at 1.37 Å and 1 C at 1.49 Å", "O1": "2 H at 0.98 and 0.99 Å (105° apart)", "O2 and O5": "1 C at 1.22 to 1.26 Å", "O3": "1 C at 1.27 Å and 1 Cd at 2.33 Å (C–O–Cd 125°)", "O4": "2 H at 0.98 and 0.99 Å (108° apart) and 1 Cd at 2.31 Å"}, "lowest_mixture_of_other_formulas": [{"formula": "NH3·H2O", "space_group": "Pbca", "share_of_atoms": 0.443, "formation_energy_eV_per_atom": -0.675}, {"formula": "C", "share_of_atoms": 0.348}, {"formula": "(NH4)2CO3·H2O", "space_group": "Pnma", "share_of_atoms": 0.108, "formation_energy_eV_per_atom": -0.855, "structure_is_from": "OQMD"}, {"formula": "Cd(OH)2", "space_group": "Cm", "share_of_atoms": 0.063, "formation_energy_eV_per_atom": -1.19, "structure_is_from": "the Materials Project"}, {"formula": "H2O", "space_group": "R-3", "share_of_atoms": 0.038, "formation_energy_eV_per_atom": -1.067, "structure_is_from": "the Materials Project"}], "energy_above_that_mixture_meV_per_atom": 151}, "measured": ["Measured at 173 K: a = 5.699 Å, b = 9.588 Å, c = 14.172 Å, α = 74.21°, β = 89.71° and γ = 84.88° (Wilson et al., CrystEngComm, 2013; COD 7209846). The relaxed volume is 3.8% smaller. In the measured cell, the relaxed fractional coordinates put every atom but H within 0.11 Å of its measured place, and every H within 0.23 Å. A measured place of H is often rough, above all where it was found with X-rays, which hardly see H and put it too near the atom that it is bonded to."], "notes_on_the_results": {"notes": ["DFT reaches this structure both by itself and after a learned potential has taken the relaxation's first steps. No distortion of lower symmetry was looked for, except any that an order of spins or orbitals brings, so the crystal may be unstable against one.", "The strongest bonds, judged by their lengths, form chains and separate H₂O groups, and the shortest contact between those is H–O at 1.71 Å. That joins two of one kind of part, and not parts of different kinds. Between atoms other than H it is O–O at 2.68 Å.", "No moments survive from a start with parallel spins.", "The band gap is indirect, from the zone-boundary point k = (0, 0, 0.5) to a point near k = (0.37, 0.46, 0.27). The least direct gap lies at the zone-boundary point k = (0.5, 0.5, 0). Here k is in the reciprocal axes of the conventional cell."]}, "run_times": {"relaxation_and_ground_state": ["The learned potential PET-MAD, first guess at the structure, which DFT may not use (79 atoms): 45 s on 4 vCPUs (AMD EPYC).", "r²SCAN+rVV10 single point, 2 runs (79 atoms, 18 k-points, spin-polarised): 21 to 22 s each on 16 vCPUs (AMD EPYC).", "r²SCAN+rVV10 relaxation, 3 runs (79 atoms): from 32 s (12 k-points, 12 steps) to 62 s (18 k-points, 13 steps) on 16 vCPUs (AMD EPYC), summing to 2.2 min.", "r²SCAN+rVV10 single point with band energies, 3 runs (79 atoms, 16 k-points): from 20 s (bands at 15 k-points) to 44 s (bands at 82 k-points) on 16 vCPUs (AMD EPYC), summing to 98 s.", "Together these used 77 vCPU-minutes."]}}